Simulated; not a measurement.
{"formula": "KBrO4", "space_group": "Pnma", "property": "surface energy and band edges", "of": {"face": "(1 1 0)", "termination": "BrO, with O at 0.32 Å beneath it as cut"}, "method": {"name": "r²SCAN on a slab, with HSE06 for the band edges that are marked so", "program": "dft"}, "notes": ["The cut breaks 12.5 K–O (2.83 to 3.21 Å) and 5.0 Br–O (1.62 to 1.63 Å) bonds per nm², for the two new faces together.", "The slab is bare and stoichiometric. A learned potential (PET-OMat) chose its cut and starting positions, from which r²SCAN relaxed it, with its middle held.", "The remaining notes are on the crystal's structure and ground state.", "The gap in r²SCAN is typically 20 to 30% too narrow, by our tests."], "caution": "Some of these results are doubtful; see the notes after them.", "values": {"surface_energy_J_per_m2": null, "ionisation_energy_eV": null, "electron_affinity_eV": null}, "structure": {"cell": {"a": 8.926, "b": 5.881, "c": 7.492}, "sites": [["K", "4c", 0.1779, 0.25, 0.1615], ["Br", "4c", 0.0719, 0.25, 0.6845], ["O", "4c", 0.2125, 0.25, 0.5474], ["O", "4c", 0.4149, 0.25, 0.9235], ["O", "8d", 0.0815, 0.0259, 0.8111]], "relaxed_in": "r²SCAN", "starting_structure": "a measured one from the Crystallography Open Database", "slab": {"atoms": 120, "thickness_A": 24.6, "surface_cell": {"a": 7.49, "b": 10.69, "gamma": 90.0}}}, "ground_state": {"method": "r²SCAN", "program": "dft", "energy_above_hull_meV_per_atom": 260, "magnetic_order": "none"}, "notes_on_the_results": {"notes": ["Relaxing forms new O–O bonds of 1.24 Å, as in O₂ or its anion, but the run has none of the spin that those have. So its figures are unreliable, and none is given as a value."], "on_the_method": {"known_error": "None applies, since it gives no value."}}, "run_times": {"this_property": ["The learned potential PET-OMat, first guess at the structure, which DFT may not use (24 atoms): 9 s on 4 vCPUs (Intel Xeon).", "The learned potential PET-OMat, screening and relaxations of candidate slabs, 3 runs (at most 128 atoms): from 2.9 min (1 face) to 7.2 min (12 faces) on 16 vCPUs, summing to 14 min.", "r²SCAN relaxation in a fixed cell, 12 runs (cell with vacuum): from 13 s (48 atoms, 6 k-points, 4 steps) to 4.7 min (120 atoms, 20 k-points, 6 steps) on 16 vCPUs, summing to 14 min.", "r²SCAN single point, 16 runs: from 10 s (48 atoms, 12 k-points, cell with vacuum) to 8.3 min (120 atoms, 48 k-points, cell with vacuum) on 16 vCPUs, summing to 18 min.", "r²SCAN single point, 3 runs: from 14 s (24 atoms, 36 k-points) to 50 s (48 atoms, 6 k-points, cell with vacuum) on 4 vCPUs (Intel Xeon), summing to 83 s.", "r²SCAN single point with band energies, 5 runs (cell with vacuum): from 38 s (72 atoms, 12 k-points, bands at 22 k-points) to 7.6 min (120 atoms, 48 k-points, bands at 14 k-points) on 16 vCPUs, summing to 15 min.", "r²SCAN single point with band energies, 2 runs (24 atoms, bands at 1 k-point): 11 s (16 k-points) and 13 s (24 k-points) on 4 vCPUs (Intel Xeon).", "HSE06 single point with band energies (24 atoms, 16 k-points, bands at 2 k-points): 29 s on 16 vCPUs (AMD EPYC).", "HSE06 single point, 5 runs (cell with vacuum): from 57 s (48 atoms, 6 k-points) to 6.6 min (72 atoms, 6 k-points) on 16 vCPUs (Intel Xeon), summing to 16 min.", "Together these used 20 vCPU-hours.", "These runs were for 5 cuts of its faces together."]}}